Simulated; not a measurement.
{"formula": "ScSe", "space_group": "Fm-3m", "property": "Raman spectrum", "method": {"name": "harmonic modes at Γ, from force constants by perturbation theory in r²SCAN", "program": "The DFT code, with our own scripts for the modes and their symmetries", "known_error": "In our tests on 8 metals, half of 23 measured Raman lines were met within 2.1%, but three were 13 to 15% off."}, "notes": ["The k-points can move a metal's low modes far: in our tests a denser mesh raised one by half in one metal, and made a large imaginary one real in another.", "The remaining notes are on the crystal's structure and ground state.", "A real form can lie above another if it is made at high pressure or temperature. DFT can also misrank two forms, as r²SCAN puts rutile above anatase, and hcp Co above bcc."], "caution": "The crystal's structure or ground state is in some doubt; see the notes after the results.", "structure": {"cell": {"a": 5.46}, "sites": [["Sc", "4a", 0, 0, 0], ["Se", "4b", 0.5, 0.5, 0.5]], "relaxed_in": "r²SCAN", "starting_structure": "a measured one from the Crystallography Open Database"}, "values": {"lines_allowed_by_symmetry": 0, "strongest_line_cm-1": null, "strongest_line_percent_of_area": null, "strongest_line_efficiency_1e-9_per_cm_per_sr": 0, "total_efficiency_1e-9_per_cm_per_sr": 0, "lines": [], "optical_modes_by_where_symmetry_allows_them": {"infrared": "T1u"}}, "ground_state": {"method": "r²SCAN", "program": "dft", "energy_above_hull_meV_per_atom": 33, "magnetic_order": "none"}, "notes_on_the_results": {"notes": ["There is no first-order Raman line. Weaker scattering by pairs of phonons isn't calculated.", "A separate calculation of its harmonic spectrum, by frozen waves, found no imaginary mode at its own wavevectors.", "The remaining notes are on the crystal's structure and ground state.", "The crystal lies 33 meV per atom above another structure of this formula, one built by analogy with a form of ScTe, in space group P6_3/mmc."]}, "run_times": {"this_property": ["r²SCAN DFPT Γ-point phonons with their ground state (2 atoms, 17×17×17 k-mesh): 29 s on 16 vCPUs (AMD EPYC)."]}}